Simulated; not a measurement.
{"defect": "a vacancy of O", "passivant": "NH", "place": "0.8 Å into the Si from interface 1, Si(001) under SiO₂", "stack": "SiO₂ on Si(001) (model 2)", "series": ["the passivants of one O vacancy (at O238, a vacancy of O) in a stack of SiO₂ on Si(001) (model 2), by the passivant", "NH at the O vacancy of amorphous SiO₂ in a stack of SiO₂ on Si(001) (model 2), by its depth at interface 1, Si(001) under SiO₂"], "model": "The clean cell has 257 atoms and is 12.2 × 12.2 Å in the plane. It repeats 18 Å of Si and 12 Å of amorphous SiO₂, with no vacuum. In the plane the Si has r²SCAN's lattice constant (a = 5.444 Å). The film is one small, fully bonded network of about 2.2 g/cm³, which stands in for the glass. The channel's atoms with one, two and three bonds to O number 5, 4 and 3 at interface 1, and 3, 4 and 5 at interface 2. The cell is one of 48 networks that were annealed by switching bonds under a model of springs, with six H atoms on chosen sorts of site. The learned potential PET-MAD relaxed the lowest, and r²SCAN chose among eight for a low energy, a clean gap, a small field in the channel and a usual density. The cell was aged until 47 anneals and pushes with PET-MAD proposed nothing that r²SCAN put 0.01 eV lower. r²SCAN then relaxed its atoms and its period. A real interface has many local structures, and this is only one.", "method": "Plane-wave PAW DFT in our DFT code, with waves that fade out about a cutoff of 510 eV and end at 561, the one k-point (¼, ¼, ¼) and 0.01 eV of Gaussian smearing. The meta-GGA r²SCAN and the screened hybrid HSE06 each relaxed all the atoms, at a fixed lattice. The learned potential PET-MAD, which knows no charge, relaxed 46 starts of the bare defect and 84 with the passivant, and proposed their forms. Rough neutral single points, and then the relaxed states' orbitals, suggested which charges could be stable with the Fermi level between about -1.6 and 2.7 eV on HSE06's scale below. No charge past ±4 was tried, nor past ±2 in a cell that differs from the clean one only by an O atom or an added H. r²SCAN relaxed the likeliest forms, and any that were built by rule, with the charge +2, +1, 0, −1 or −2 when bare and +2, +1, 0, −1 or −2 with the passivant. In each charge that the bare defect or the passivated one held, it also relaxed any new form among the lowest two that another learned potential found from those forms and 32 or more distortions. For the bare and the passivated defect that search had two rounds, whose starts and forms are counted together, repeats included. The second had more and other distortions, and handed up to twice as many forms to r²SCAN. HSE06 relaxed the lowest of them, and further starts. Each charge's lowest state was then solved again with a free spin and a search for lower electronic states. A charge counts only if it stays at the defect, and its periodic images are removed by this study's own solution of Komsa and Pasquarello's model for layered dielectrics. The single points are only of the charges that HSE06 holds. So small a cell can't show a shallow level. A layer's band edges are calculated apart, in the same functional on a k-mesh, and lined up by the potential at its inner atoms. They are the bulk material's, and lack a thin layer's confinement, though a monolayer's are those of the lone sheet. A crystal's have r²SCAN's shift from spin–orbit coupling, which nothing else has, and a glass's lie in the tails of its bands. No energy has vibrations or temperature.", "known_errors": "Against 10 measured activation energies of H₂'s reaction with dangling bonds and of the H's loss, with zero-point terms, HSE06 was 0.35 eV off on average (16% of their size). That missed our marks, but beat predicting no change between like cases. The others' mean misses were: HISS 0.36 eV (17%), r²SCAN 0.39 eV (18%). At the Si and Ge of a channel, its barriers counted from H₂ in the gas were on average 0.33 eV too low (21%), and its energies to free an H atom 0.48 eV too high (18%). Some of the measured barriers count from H₂ dissolved in the oxide, which could move that first error by 0.1 eV (6%) either way. Those are all in Si, SiGe, SiC or SiO₂, and no other material's, passivant's or step's energy was checked. r²SCAN's anharmonic X–H stretches were on average 2.6% from 12 measured ones, some of them on free surfaces. That failed our check, as it did no better between like cases than predicting no change. Against 10 measured levels of dangling bonds at Si and SiC under SiO₂, HSE06 was 0.58 eV off on average (28% of the gap). That failed our check, as it did no better between like cases than predicting no change. On Si its +1/0 levels were on average 0.31 eV too low (28%), and its 0/−1 levels 0.13 eV too high (12%). On SiC those of a C adatom over a second-layer C, which may not be the measured centre, were 2.01 eV too high (62%). Against 46 measured levels of main-group defects in bulk crystals, placed in the middle of such stacks' channels, HSE06 gave a value for 43, and was 0.13 eV off on average (7% of the gap). That missed our marks, but beat predicting no change between like cases. Against 24 measured levels of transition metals placed likewise, HSE06 was 0.18 eV off on average (13% of the gap). That passed our check. Against 9 measured levels in insulators, which are less surely assigned, HSE06 gave a value for 7, and was 0.54 eV off on average (8% of the insulator's calculated gap), mostly too low. That missed our marks, but beat predicting no change between like cases. Against 36 measured valence offsets at insulators, HSE06 was 0.73 eV off on average (36% of their size), mostly too low. That missed our marks, but beat predicting no change between like cases. HSE06's isotropic hyperfine couplings were a median of 22% from 9 measured ones. That missed our marks, but beat predicting no change between like cases. This stack's HSE06 barrier for holes from Si into amorphous SiO₂, as a mean over its interfaces, is 0.73 eV (16%) under the median of 4 laboratories' measurements. This stack's HSE06 barrier for electrons from the valence edge of Si into amorphous SiO₂, as a mean over its interfaces, is 0.51 eV (12%) under the median of 2 laboratories' measurements. A 4×4 k-mesh moved r²SCAN's formation energies of seven defects by up to 0.03 eV (about 1%) in a stack on Si that is 12 Å wide, and a Si vacancy's by 0.18 eV (about 5%) in one of 11 Å. The search for forms had one round unless the method says two, and it can miss a lower one, above all in a glass. After one round, a harder search put some charge over 0.1 eV lower in r²SCAN in 18 of 70 random defects, by 0.55 eV on average (19% of those formation energies) and up to 1.3. After two, a third round did so in 8 of 50 others, by 0.47 eV on average (23% of those formation energies) and up to 1.0. A state with fewer than two unpaired electrons had our DFT code's light search for lower electronic states, and its standard one lowered none of 180 such states. In 139 defects, VASP's r²SCAN levels on the same structures differed by 0.02 eV on average (0.8% of the first layer's HSE06 gap). In 73 cases drawn at random, a wider search from another seed found a passivated form over 0.1 eV lower in r²SCAN for 21, by up to 3.44 eV (74% of its binding energy). In 69 cases, VASP's r²SCAN binding energy on the same structures differed by 0.03 eV on average (0.5%).", "notes": ["Bare: Other charges were tried only in r²SCAN, which gave none that HSE06 took up. This cell can't show a shallow level.", "With the passivant: Other charges were tried only in r²SCAN, which gave none that HSE06 took up. This cell can't show a shallow level."], "conventions": "Edges, levels and orbitals count from each functional's own valence edge of Si, where that layer comes nearest to the bare defect. A built-in field makes that edge vary with depth, which moves any energy that changes the charge. A binding energy is what it takes to remove the passivant, and a reaction energy is negative where passivation gives energy off. An energy at an edge or at mid-gap has the Fermi level there in Si, and each defect in its lowest held charge. Atoms keep their numbers in the clean stack, added ones follow those, and z runs across the layers. Each near atom is at its periodic image nearest the defect, so a bond may cross the cell's edge. An IAO charge is an atom's charge in our DFT code's intrinsic atomic orbitals.", "band_edges_eV": {"HSE06": {"Si": {"valence": 0.0, "conduction": 1.13}, "amorphous SiO₂": {"valence": -3.76, "conduction": 3.71}}, "HISS": {"Si": {"valence": 0.0, "conduction": 1.41}, "amorphous SiO₂": {"valence": -4.24, "conduction": 4.3}}, "TASK": {"Si": {"valence": 0.0, "conduction": 1.0}, "amorphous SiO₂": {"valence": -3.48, "conduction": 5.02}}, "r²SCAN": {"Si": {"valence": 0.0, "conduction": 0.76}, "amorphous SiO₂": {"valence": -3.16, "conduction": 3.2}}, "G₀W₀ from HSE06, in the bulk crystal, on HSE06's scale, with no like correction to the defect's levels": {"known_error": "G₀W₀'s edges aren't shown to be better than the hybrids'. It has no vertex terms or vibrations, its gap of Si is 1.41 eV, or 26% over the 1.12 measured at room temperature, and a start from r²SCAN made seven crystals' gaps 6 to 15% narrower.", "Si": {"valence": -0.55, "conduction": 0.86}}}, "binding_energy_eV": {"against a free NH radical": {"with both in charge 0": {"HSE06": 4.89, "HISS": 4.98, "r²SCAN": 5.05}, "at the valence edge": {"HSE06": 4.89, "HISS": 4.98, "r²SCAN": 5.05}, "at mid-gap": {"HSE06": 4.89, "HISS": 4.98, "r²SCAN": 5.05}, "at the conduction edge": {"HSE06": 4.89, "HISS": 4.98, "r²SCAN": 5.05}}}, "reaction_energy_at_mid-gap_eV": {"exchanging atoms with N₂ molecules and H₂ molecules": {"HSE06": -1.42, "HISS": -1.68, "r²SCAN": -1.59}, "from NH₃, giving off H₂": {"HSE06": -0.31, "HISS": -0.45, "r²SCAN": -0.6}}, "effect on the gap of Si": {"bare, it is neutral across the gap; with the passivant, it is neutral across the gap": ["HSE06", "HISS", "r²SCAN"]}, "lowest_held_charges_as_the_Fermi_level_rises_through_that_gap": {"bare": {"HSE06": ["0"], "HISS": ["0"], "TASK": ["0"], "r²SCAN": ["0"]}, "passivated": {"HSE06": ["0"], "HISS": ["0"], "r²SCAN": ["0"]}}, "charge_transition_levels_eV": {"bare": "No deep level was found.", "passivated": "No deep level was found."}, "agreement_of_the_functionals": {"spread_of_the_binding_energy_at_mid-gap": "0.16 eV, or 3% of HSE06's binding energy", "all_give_the_reaction_with_the_elements_one_sign": true, "all_give_one_effect_on_the_gap": true}, "bare_at_mid-gap_in_HSE06": [{"charge": "0", "net_spin_moment_mu_B": 0, "atoms": [{"atom": "Si5", "bonds_angstrom": {"O226": 1.641, "Si111": 2.443, "Si128": 2.445, "Si120": 2.478}, "bond_angles_degrees": [98.3, 110.1, 110.7, 111.8, 112.5, 112.8], "iao_charge": 0.57, "iao_charge_in_the_clean_stack": 1.03}, {"atom": "Si128", "bonds_angstrom": {"Si131": 2.334, "Si119": 2.346, "Si114": 2.385, "Si5": 2.445}, "bond_angles_degrees": [94.9, 98.4, 105.4, 108.9, 113.0, 136.3], "iao_charge": -0.15, "iao_charge_in_the_clean_stack": 0.49}], "distances_across_the_defect_angstrom": {"Si5–Si128": 2.45}, "new_bonds_angstrom": {"Si5–Si128": 2.45}, "largest_move_of_a_host_atom_angstrom": {"within 5 Å": 0.74, "beyond": 0.49}, "included_correction_for_periodic_images_eV": 0.0}], "passivated_in_HSE06": [{"charge": "0", "net_spin_moment_mu_B": 0, "atoms": [{"atom": "N258", "bonds_angstrom": {"H259": 1.012, "Si5": 1.722, "Si128": 1.735}, "bond_angles_degrees": [113.3, 116.1, 130.2], "iao_charge": -1.01}, {"atom": "H259", "bonds_angstrom": {"N258": 1.012}, "iao_charge": 0.32}], "new_bonds_angstrom": {"Si5–N258": 1.72, "Si128–N258": 1.74, "N258–H259": 1.01}, "largest_move_of_a_host_atom_angstrom": {"within 5 Å": 0.17, "beyond": 0.08}, "included_correction_for_periodic_images_eV": 0.0, "near_atoms_angstrom": {"H259": [-0.06, -0.04, 0.5], "N258": [0.06, 0.04, -0.5], "Si5": [-0.6, 1.5, -1.14], "Si128": [0.72, -1.34, -1.31], "O226": [-0.79, 2.41, 0.19], "Si131": [1.58, -2.84, 0.22], "O191": [0.59, -2.83, 1.51], "Si119": [-1.09, -2.2, -2.5], "O207": [-0.35, 0.56, 3.53], "Si111": [1.25, 2.52, -2.33], "Si153": [-1.87, 2.87, 1.27], "O202": [1.53, 2.09, 2.65], "Si114": [2.63, -0.83, -2.6], "O221": [3.01, -2.23, 0.73], "Si120": [-2.67, 1.31, -2.42], "O183": [-2.96, -2.44, 0.36], "Si170": [0.12, 2.1, 3.44], "O225": [-1.11, 2.82, 2.68], "Si109": [-1.8, -0.39, -3.81]}}], "hydrogen's_vibrations_in_r²SCAN": {"charge": "0", "stretches_with_only_that_bond's_atoms_moving_per_cm": [{"bond": "N258–H259", "length_angstrom": 1.015, "with_H": {"harmonic": 3513, "anharmonic_fundamental": 3364}, "with_D": {"harmonic": 2567, "anharmonic_fundamental": 2487}}]}, "higher_forms_with_the_passivant": {"charge 0": {"r²SCAN": [{"eV_higher": 0.43, "net_spin_moment_mu_B": 0, "new_bonds_angstrom": {"Si5–N258": 1.77, "Si119–N258": 1.78, "Si128–N258": 1.73, "Si128–H259": 1.5}, "broken_bonds_angstrom": {"Si119–Si128": 3.05}}, {"eV_higher": 1.19, "net_spin_moment_mu_B": 0, "new_bonds_angstrom": {"Si5–N258": 1.6, "Si120–H259": 1.49, "Si128–N258": 1.69}, "broken_bonds_angstrom": {"Si5–Si120": 3.38}}]}}, "charges_tried_and_not_held_with_the_passivant": {"r²SCAN": {"+2": "a hole lay in the stack's own filled states, wholly or in part", "+1": "a hole lay in the stack's own filled states, wholly or in part", "−1": "an electron lay in the stack's own empty states, wholly or in part", "−2": "an electron lay in the stack's own empty states, wholly or in part"}}, "run_times": ["r²SCAN relaxation in our DFT code, 27 runs (256 to 258 atoms): 65 to 692 s each on 16 vCPUs (AMD EPYC, Intel Xeon).", "search of the defect's forms with the learned potential PET-MAD, 4 runs (256 to 258 atoms): 298 to 1,019 s each on 16 vCPUs (AMD EPYC).", "r²SCAN single point with a search for lower states in our DFT code, 3 runs (256 to 258 atoms): 113 to 168 s each on 16 vCPUs (AMD EPYC).", "r²SCAN rough single points on the proposed forms in our DFT code, 9 runs (256 to 258 atoms): 35 to 140 s each on 16 vCPUs (AMD EPYC, AMD EPYC 9755, Intel Xeon, Intel Xeon 6975P-C).", "relaxations with a learned potential, and not DFT, 4 runs (256 to 258 atoms): 6 to 12 s each on one shared H100.", "HSE06 relaxation in our DFT code (257 atoms): 22 s on one H200.", "HSE06 single point with a search for lower states in our DFT code (257 atoms): 37 s on one H200.", "HSE06 relaxation in our DFT code, 2 runs (256 to 258 atoms): 215 to 578 s each on 16 vCPUs (AMD EPYC, Intel Xeon).", "HSE06 single point with a search for lower states in our DFT code, 2 runs (256 to 258 atoms): 448 to 770 s each on 32 vCPUs (AMD EPYC).", "HISS single point with a search for lower states in our DFT code, 2 runs (256 to 258 atoms): 455 to 1,101 s each on 32 vCPUs (AMD EPYC).", "HISS single point with a search for lower states in our DFT code (257 atoms): 46 s on one H200.", "TASK single point with a search for lower states in our DFT code, 2 runs (256 to 257 atoms): 110 to 122 s each on 16 vCPUs (AMD EPYC).", "r²SCAN displacements of hydrogen in our DFT code (258 atoms): 530 s on 16 vCPUs (Intel Xeon Platinum 8488C)."]}